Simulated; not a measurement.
{"material": "amorphous SiO₂/largely crystalline HfO₂ with an oxide layer of 75% V and 25% Zr", "family": "dipole layers between amorphous silica and largely crystalline hafnia", "design": {"dopant": "Zr", "codopant": "V", "share": 75}, "added_cations_1e14_per_cm2": {"V": 5.44, "Zr": 1.81}, "method": "Learned potentials made this structure. NEP89 quenched the two films, and PET-MAD relaxed them, and then, with every mass set to 25 u, melted the middle of the stack at 5000 K, held it at 3200 K for 4.5 ps, cooled it to 1400 K in 9 ps and then to 100 K, and relaxed it. r²SCAN at 500 eV (PAW, Γ point, dipole correction) then relaxed it for up to 12 steps, towards 0.12 eV/Å. Atoms tagged 0 stayed where the potentials put them, and those tagged 2 moved as one body. The undoped stacks' and crystalline oxides' values were calculated beforehand in the DFT code, with the same PAW files. A threshold shift is the vacuum step of a blank, which is the same stack with a layer of HfO₂, less this stack's.", "check_against_measurements": "This method missed its check: for six elements, differences between mean shifts were 0.32 V off, where 0.25 was allowed and predicting no change gives 0.44. That supports a large change's direction, and not its size. The other quantities are unchecked. No measured shift was compared for V. No measured shift was compared for Zr.", "limits": "There is no silicon channel, gate metal or fixed charge, and the layer was put at the interface by hand. The potentials have no explicit long-range electrostatics. PET-MAD's energies favour large dipoles more than r²SCAN's do, so it probably exaggerates differences between layers. The slab's free faces can set its gap. The melt's height is fixed by an assumed volume for each oxide, which the added thickness mostly repeats.", "note": "This is one small glass. Its step scatters from glass to glass by 0.6 to 1.2 V, depending on the layer, so only the mean of many is a prediction. A state's shares are as the DFT code divides it among the atoms, and another division would give other shares.", "zero_of_the_shifts": "The blank only adds HfO₂ to HfO₂, which should shift nothing, yet its vacuum step lies 0.26 ± 0.05 V from that of the stack with no layer, for an unknown cause. So the zero of these shifts is unsure by about that much, and those from the blank were mostly more negative than the measured ones. This layer's mean shift is negative from the blank and positive from the stack with no layer, so the calculation doesn't show which way it moves a threshold.", "threshold_shift_of_all_cells_V": {"mean": -0.141, "standard_error": 0.065, "cells": 125, "mean_from_the_stack_with_no_layer": 0.126}, "r2SCAN": {"vacuum_step_hafnia_less_silica_eV": -1.173, "slab_gap_eV": 2.071, "highest_filled_state_shares": {"O": 0.95, "Si": 0.0, "Hf": 0.05, "V": 0.0, "Zr": 0.0}, "lowest_empty_state_shares": {"O": 0.22, "Si": 0.02, "Hf": 0.0, "V": 0.75, "Zr": 0.0}, "threshold_shift_V": 0.257, "largest_force_left_eV_per_angstrom": 0.816, "dopants": {"V": {"effective_coordination_number": 3.8, "oxygen_bond_angstrom": 1.723, "share_of_its_oxygens_on_Si": 0.21, "share_of_its_oxygens_on_Hf": 0.5}, "Zr": {"effective_coordination_number": 4.59, "oxygen_bond_angstrom": 2.017, "share_of_its_oxygens_on_Si": 0.2, "share_of_its_oxygens_on_Hf": 0.3}}, "Si_O_Si_bridges": 44, "oxygens_on_one_Si": 8, "O_O_bonds": 0}, "structure_from_the_learned_potentials": {"cell_angstrom": [10.5, 10.5, 30.0], "elements": "O O O O O O O O O O Si O O Si O Si O Si Si Si O O Si O Si Si O O O O O O O O O Si Si Si Si O O O O Si Si Si Si O O O O O O Si O Si Si Si O Si Si O O O Si O O O O O O O O O Hf O O Hf O O O O Hf Hf O Hf Hf O O O O O O O Hf Hf Hf O O O Hf O O O O Hf O O O O O Hf Hf O O O O Hf O O O Hf Hf O O Hf Hf O O O Hf O Hf O O Hf Hf O Hf O Hf O O O V O O V O O O O O O V O O O O O O O V V Zr O O O O Zr V", "tags": "111111010110011001101100110001111110100000001100101011010100010101000000212212122222111121121111122112211112221212222211212122112222211111212211111111111111111111111111111", "positions_angstrom": [[1.944, 4.838, 12.059], [9.787, 9.136, 13.63], [9.688, 10.124, 11.022], [1.392, 0.464, 9.925], [10.016, 5.093, 11.066], [10.213, 3.841, 13.365], [4.453, 9.65, 6.835], [9.506, 1.254, 13.162], [8.537, 1.467, 6.387], [8.27, 7.066, 10.817], [3.54, 5.162, 11.87], [7.376, 3.233, 5.074], [0.946, 4.693, 7.076], [3.99, 2.234, 12.43], [5.625, 10.31, 10.397], [6.876, 3.673, 8.997], [5.668, 2.308, 6.599], [5.477, 10.071, 11.967], [1.734, 2.006, 10.302], [7.638, 4.477, 6.115], [7.571, 4.665, 10.058], [6.944, 2.117, 9.545], [7.037, 1.801, 5.859], [3.736, 7.984, 8.894], [9.953, 2.462, 14.19], [10.45, 10.3, 9.589], [4.227, 7.091, 6.488], [0.634, 2.072, 6.667], [2.06, 8.692, 6.969], [6.826, 9.136, 12.289], [4.422, 3.833, 12.245], [3.812, 5.718, 10.345], [0.054, 7.816, 18.136], [0.646, 2.648, 11.322], [9.199, 9.723, 16.693], [10.15, 5.696, 7.099], [6.995, 7.563, 11.752], [1.544, 3.213, 7.405], [5.978, 0.838, 9.246], [6.539, 0.26, 5.482], [0.088, 8.867, 8.801], [5.784, 6.479, 8.464], [7.687, 3.846, 7.613], [4.573, 2.698, 7.725], [3.894, 7.916, 13.372], [4.72, 6.884, 9.638], [0.469, 8.68, 7.219], [9.09, 5.178, 5.974], [5.678, 7.403, 10.823], [5.279, 3.87, 8.639], [4.175, 9.14, 12.334], [10.352, 9.984, 6.443], [3.168, 1.983, 11.03], [10.078, 10.368, 12.575], [9.738, 0.863, 8.574], [0.47, 4.136, 11.954], [5.798, 6.813, 6.857], [8.858, 5.686, 10.108], [4.536, 1.378, 8.681], [9.944, 0.983, 6.973], [3.575, 8.362, 7.305], [6.935, 6.626, 13.1], [6.461, 5.6, 6.028], [4.849, 5.395, 19.021], [6.073, 9.755, 6.698], [5.216, 1.097, 12.531], [9.519, 5.755, 8.593], [6.605, 8.215, 6.546], [3.15, 3.108, 7.064], [6.627, 10.364, 8.114], [1.504, 2.949, 8.993], [10.481, 7.232, 6.702], [4.617, 1.405, 23.109], [2.347, 8.013, 13.888], [1.115, 8.126, 24.498], [1.112, 9.38, 22.915], [8.111, 10.394, 19.214], [6.364, 5.541, 23.398], [0.988, 5.604, 19.18], [1.117, 6.654, 23.111], [6.363, 4.167, 24.868], [8.111, 9.382, 22.916], [9.864, 5.543, 23.398], [4.616, 2.874, 24.5], [2.919, 8.317, 20.629], [9.838, 1.225, 19.391], [8.148, 0.905, 16.403], [8.3, 2.139, 20.318], [8.114, 6.657, 23.108], [7.791, 7.492, 19.889], [2.926, 5.42, 21.318], [1.118, 4.129, 22.918], [10.088, 8.019, 20.804], [8.769, 6.458, 17.403], [1.196, 6.306, 17.304], [1.14, 9.308, 20.832], [8.858, 4.218, 16.979], [2.866, 1.727, 24.926], [2.864, 4.168, 24.877], [1.442, 10.079, 15.479], [7.893, 4.019, 20.849], [9.86, 1.728, 24.926], [2.866, 6.978, 24.926], [6.393, 5.31, 21.306], [2.981, 3.064, 20.611], [4.631, 4.312, 20.677], [8.133, 5.165, 15.175], [6.364, 9.418, 24.874], [8.115, 1.41, 23.1], [4.615, 6.657, 23.107], [0.668, 2.585, 19.954], [9.862, 0.292, 23.399], [1.291, 4.34, 20.758], [6.363, 6.976, 24.925], [9.864, 6.978, 24.924], [4.62, 9.381, 22.913], [4.612, 4.129, 22.917], [2.864, 0.292, 23.398], [2.712, 0.209, 21.317], [9.877, 0.05, 21.253], [1.114, 1.405, 23.115], [2.699, 1.436, 19.482], [4.616, 8.126, 24.498], [5.22, 8.214, 19.849], [2.865, 9.419, 24.867], [8.114, 2.876, 24.494], [6.412, 1.189, 19.752], [1.074, 0.031, 19.248], [8.114, 4.134, 22.912], [6.369, 1.725, 24.923], [8.114, 8.126, 24.499], [9.863, 4.17, 24.87], [6.367, 0.289, 23.398], [9.189, 2.157, 17.687], [6.495, 1.258, 17.57], [9.448, 6.522, 19.477], [8.235, 9.157, 20.801], [4.759, 2.649, 18.848], [1.114, 2.878, 24.503], [9.797, 5.165, 21.224], [2.865, 5.54, 23.403], [9.859, 9.419, 24.871], [0.254, 4.712, 16.637], [6.1, 2.834, 20.9], [9.395, 7.995, 16.593], [2.389, 1.773, 17.586], [4.984, 8.191, 14.558], [4.358, 9.267, 20.754], [8.589, 4.622, 19.026], [3.093, 6.767, 17.155], [7.959, 7.804, 15.429], [4.466, 0.178, 19.58], [6.738, 3.849, 17.112], [4.404, 2.743, 16.039], [7.102, 6.421, 14.884], [6.418, 10.32, 21.253], [5.582, 8.818, 17.19], [0.242, 7.569, 15.642], [8.674, 2.528, 15.243], [1.225, 10.252, 12.859], [3.107, 2.071, 13.738], [5.863, 6.197, 16.077], [5.38, 9.534, 15.679], [1.042, 9.121, 14.222], [2.552, 1.534, 15.618], [4.032, 10.486, 15.703], [3.979, 6.391, 12.853], [0.716, 2.099, 15.091], [6.752, 10.482, 15.233], [4.933, 6.864, 17.785], [5.49, 2.753, 17.284]]}, "structure_after_r2SCAN": {"cell_angstrom": [10.5, 10.5, 30.0], "elements": "O O O O O O O O O O Si O O Si O Si O Si Si Si O O Si O Si Si O O O O O O O O O Si Si Si Si O O O O Si Si Si Si O O O O O O Si O Si Si Si O Si Si O O O Si O O O O O O O O O Hf O O Hf O O O O Hf Hf O Hf Hf O O O O O O O Hf Hf Hf O O O Hf O O O O Hf O O O O O Hf Hf O O O O Hf O O O Hf Hf O O Hf Hf O O O Hf O Hf O O Hf Hf O Hf O Hf O O O V O O V O O O O O O V O O O O O O O V V Zr O O O O Zr V", "tags": "111111010110011001101100110001111110100000001100101011010100010101000000212212122222111121121111122112211112221212222211212122112222211111212211111111111111111111111111111", "positions_angstrom": [[1.938, 4.847, 12.027], [9.656, 9.205, 13.572], [9.579, 10.12, 10.958], [1.359, 0.45, 9.946], [10.004, 5.112, 11.055], [10.206, 3.857, 13.336], [4.453, 9.65, 6.835], [9.27, 1.321, 13.006], [8.537, 1.467, 6.387], [8.274, 7.106, 10.774], [3.533, 5.164, 11.84], [7.376, 3.233, 5.074], [0.946, 4.693, 7.076], [3.949, 2.249, 12.385], [5.596, 10.326, 10.39], [6.876, 3.673, 8.997], [5.668, 2.308, 6.599], [5.454, 10.103, 11.956], [1.715, 1.994, 10.291], [7.638, 4.477, 6.115], [7.564, 4.682, 10.053], [6.944, 2.119, 9.548], [7.037, 1.801, 5.859], [3.736, 7.984, 8.894], [9.801, 2.467, 14.07], [10.422, 10.293, 9.583], [4.227, 7.091, 6.488], [0.634, 2.072, 6.667], [2.06, 8.692, 6.969], [6.826, 9.205, 12.254], [4.41, 3.834, 12.201], [3.822, 5.725, 10.325], [-0.134, 8.067, 18.016], [0.638, 2.653, 11.309], [9.23, 9.9, 16.43], [10.15, 5.696, 7.099], [7.009, 7.642, 11.695], [1.544, 3.213, 7.405], [5.978, 0.838, 9.246], [6.539, 0.26, 5.482], [0.088, 8.867, 8.801], [5.784, 6.479, 8.464], [7.687, 3.846, 7.613], [4.573, 2.698, 7.725], [3.749, 7.928, 13.273], [4.724, 6.894, 9.629], [0.469, 8.68, 7.219], [9.09, 5.178, 5.974], [5.677, 7.443, 10.804], [5.279, 3.87, 8.639], [4.166, 9.147, 12.286], [10.352, 9.984, 6.443], [3.167, 1.979, 10.974], [9.914, 10.426, 12.511], [9.738, 0.863, 8.574], [0.466, 4.147, 11.924], [5.798, 6.813, 6.857], [8.849, 5.705, 10.094], [4.536, 1.378, 8.681], [9.944, 0.983, 6.973], [3.575, 8.362, 7.305], [6.964, 6.751, 13.063], [6.461, 5.6, 6.028], [4.594, 5.524, 18.76], [6.073, 9.755, 6.698], [5.173, 1.117, 12.541], [9.519, 5.755, 8.593], [6.605, 8.215, 6.546], [3.15, 3.108, 7.064], [6.627, 10.364, 8.114], [1.504, 2.949, 8.993], [10.481, 7.232, 6.702], [4.422, 1.522, 22.904], [2.136, 7.995, 13.507], [0.92, 8.243, 24.294], [0.917, 9.497, 22.71], [7.926, 10.488, 18.988], [6.168, 5.658, 23.193], [0.818, 5.629, 18.933], [0.922, 6.772, 22.906], [6.168, 4.284, 24.663], [7.916, 9.499, 22.711], [9.669, 5.66, 23.193], [4.421, 2.991, 24.295], [2.762, 8.451, 20.354], [9.678, 1.291, 19.246], [7.997, 0.959, 16.225], [8.133, 2.237, 20.137], [7.919, 6.774, 22.903], [7.717, 7.652, 19.423], [2.732, 5.533, 21.105], [0.922, 4.246, 22.714], [9.896, 8.079, 20.649], [9.214, 6.275, 17.172], [0.872, 6.042, 16.963], [0.965, 9.364, 20.63], [8.736, 4.186, 16.826], [2.671, 1.844, 24.721], [2.669, 4.285, 24.672], [1.574, 10.005, 15.324], [7.69, 4.105, 20.659], [9.664, 1.845, 24.721], [2.671, 7.095, 24.721], [6.205, 5.44, 21.087], [2.829, 3.178, 20.399], [4.45, 4.477, 20.465], [8.167, 5.202, 15.044], [6.169, 9.535, 24.669], [7.92, 1.527, 22.895], [4.419, 6.774, 22.902], [0.516, 2.662, 19.764], [9.667, 0.409, 23.194], [1.125, 4.421, 20.563], [6.168, 7.093, 24.72], [9.669, 7.095, 24.719], [4.425, 9.498, 22.708], [4.416, 4.246, 22.712], [2.669, 0.409, 23.193], [2.465, 0.341, 21.137], [9.662, 0.112, 21.034], [0.918, 1.522, 22.91], [2.536, 1.509, 19.345], [4.421, 8.243, 24.293], [5.29, 8.336, 20.171], [2.67, 9.536, 24.662], [7.919, 2.993, 24.29], [6.254, 1.302, 19.558], [0.904, 0.106, 19.056], [7.919, 4.251, 22.708], [6.174, 1.842, 24.718], [7.918, 8.244, 24.294], [9.668, 4.287, 24.665], [6.172, 0.406, 23.193], [8.989, 2.175, 17.534], [6.304, 1.306, 17.332], [9.321, 6.573, 19.306], [8.027, 9.228, 20.567], [4.619, 2.771, 18.616], [0.919, 2.995, 24.298], [9.619, 5.256, 21.015], [2.67, 5.657, 23.198], [9.664, 9.536, 24.666], [0.226, 4.355, 16.38], [5.913, 2.969, 20.674], [9.49, 8.196, 16.527], [2.24, 1.838, 17.436], [4.623, 8.257, 14.615], [4.201, 9.394, 20.678], [8.342, 4.72, 18.832], [2.796, 6.58, 16.656], [7.89, 7.786, 15.636], [4.335, 0.287, 19.443], [6.626, 3.875, 16.878], [4.187, 2.924, 15.865], [7.153, 6.475, 14.809], [6.312, 10.534, 21.094], [5.213, 8.745, 17.215], [0.23, 7.7, 15.466], [8.502, 2.587, 15.089], [1.052, 10.368, 12.789], [2.982, 2.104, 13.631], [5.739, 6.104, 15.721], [5.191, 9.55, 15.697], [0.955, 9.143, 14.083], [2.388, 1.578, 15.504], [4.023, 10.701, 15.687], [3.971, 6.396, 12.825], [0.484, 1.882, 14.958], [6.656, 10.295, 15.195], [4.598, 6.735, 17.243], [5.324, 2.822, 17.063]]}, "run_times": ["melt and quench of 2 cells with the learned potential PET-MAD, 64 runs (171 atoms): 2,370 to 6,006 s each on 4 vCPUs (AMD EPYC, Intel Xeon).", "r²SCAN relaxation, 128 runs (171 atoms): 114 to 1,258 s each on 16 vCPUs (AMD EPYC, Intel Xeon).", "HSE06 single point, 3 runs (171 atoms): 1,173 to 1,382 s each on 16 vCPUs (Intel Xeon)."]}